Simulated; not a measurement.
{"formula": "Au4HgP10", "space_group": "R3m", "property": "relaxed structure and formation energy", "method": {"name": "r²SCAN", "program": "our DFT code", "known_error": "On compounds other than oxides and halides in our tests, it missed measured formation enthalpies by 0.06 eV per atom and volumes by 1.6% on average. Its competing phases and elements may have used any of our builds. Put on one zero, their energies agreed within 0.13 meV per atom in nine of ten, but about one magnetic run in fifty ended in another state."}, "notes": ["A learned potential took the relaxation's first steps, and DFT finished it. No distortion of lower symmetry was looked for, except any that an order of spins or orbitals brings, so the crystal may be unstable against one.", "The values with spin–orbit coupling rest on a further run, with no atom moved. All the others leave it out. In our tests on six compounds, our DFT code and VASP differed by 0.01 eV per atom on average in the coupling's effect on the formation energy.", "The hull is built from a list of measured and predicted phases of these elements, in the same method. Most of those were relaxed by a learned potential and then loosely by DFT, which in a few left the potential's cell as it was.", "In our tests the cohesive energies of 22 transition metals missed by 0.4 eV per atom on average, and a compound carries its elements' errors in proportion.", "The states at the Fermi level are averaged over about 0.1 eV.", "A label such as Au1 counts that element's sites, in the structure's order.", "Our list of phases has no other structure of this formula, so none was compared."], "values": {"formation_energy_eV_per_atom": -0.053, "energy_above_hull_meV_per_atom": 72, "cohesive_energy_eV_per_atom": 3.25, "band_gap_eV": 0.0, "states_at_fermi_level_per_eV_per_atom": 0.44, "unenhanced_sommerfeld_coefficient_mJ_per_K2_per_mol_of_atoms": 1.04, "density_g_per_cm3": 7.41, "volume_Å3_per_atom": 19.4, "magnetic_order": "none", "formation_energy_with_spin_orbit_eV_per_atom": -0.07, "band_gap_with_spin_orbit_eV": 0.0, "states_at_fermi_level_with_spin_orbit_per_eV_per_atom": 0.43, "dimensions_of_bonding": 3, "is_polar": true, "nearest_neighbours_Å": {"P–P": 2.18, "Au–P": 2.39, "Hg–P": 2.63}, "neighbours": {"Au1": "4 P at 2.39 Å [AuP₄ tetrahedron]", "Au2": "3 P (1 at 2.48 and 2 at 2.51 Å), 1 Hg at 2.85 Å and 2 Au at 2.91 Å", "Hg": "3 P at 2.63 Å and 3 Au at 2.85 Å", "P1 and P4": "3 P at 2.18 to 2.21 Å and 1 Au at 2.39 Å", "P2": "2 P at 2.18 Å (108° apart), 1 Au at 2.48 Å and 1 Hg at 2.63 Å", "P3": "2 P at 2.21 Å (108° apart) and 2 Au at 2.51 Å"}, "lowest_mixture_of_other_formulas": [{"formula": "AuP10", "space_group": "P-1", "share_of_atoms": 0.431, "formation_energy_eV_per_atom": -0.045, "structure_is_by_analogy": true}, {"formula": "Au2HgP2", "space_group": "Cmcm", "share_of_atoms": 0.333, "formation_energy_eV_per_atom": -0.2, "structure_is_from": "our own calculations"}, {"formula": "Au2P3", "space_group": "C2/m", "share_of_atoms": 0.235, "formation_energy_eV_per_atom": -0.166, "structure_is_from": "the Materials Project"}], "energy_above_that_mixture_meV_per_atom": 72}, "structure": {"cell": {"a": 7.395, "c": 18.43}, "sites": [["Au", "3a", 0, 0, 0], ["Au", "9b", 0.1311, 0.8689, 0.4642], ["Hg", "3a", 0, 0, 0.5893], ["P", "3a", 0, 0, 0.1294], ["P", "9b", 0.1589, 0.8411, 0.3309], ["P", "9b", 0.1704, 0.8296, 0.8349], ["P", "9b", 0.1747, 0.8253, 0.9547]], "relaxed_in": "r²SCAN", "before_relaxation": {"source": "a guess, made by putting other elements into another crystal's structure, and relaxing or resizing it with learned potentials", "space_group": "R3m", "cell": {"a": 7.394, "c": 18.33}, "sites": [["Au", "3a", 0, 0, 0], ["Au", "9b", 0.1326, 0.8674, 0.4651], ["Hg", "3a", 0, 0, 0.5919], ["P", "3a", 0, 0, 0.1312], ["P", "9b", 0.1578, 0.8422, 0.332], ["P", "9b", 0.1715, 0.8285, 0.8354], ["P", "9b", 0.1765, 0.8235, 0.9549]]}}, "notes_on_the_results": {"notes": ["Through its 4 P, Au1 shares no corner. Through its 3 P, Au2 shares corners with 2 Au (Au–P–Au 127°) and 1 Hg. Through its 3 P, Hg shares corners with 3 Au.", "The formation energy is relative to fcc Au, solid Hg and black P (measured enthalpies usually start from red P or else from white P, which lies higher).", "The relaxed crystal is itself among the listed phases, one built by analogy with a form of Cu₄SnP₁₀.", "No lower state came from starting with parallel or opposed spins.", "Its Fermi level lies about 1.0 eV below a gap of about 0.4 eV, with 2 holes between them for every 15 atoms."]}, "run_times": {"relaxation_and_ground_state": ["The learned potential PET-MAD, first guess at the structure, which DFT may not use (15 atoms): 15 s on 4 vCPUs (AMD EPYC).", "Our DFT code, r²SCAN single point, 6 runs (15 atoms): from 18 s (5×5×5 k-mesh, light settings) to 38 s (5×5×5 k-mesh, spin-polarised, light settings) on 4 vCPUs (Intel Xeon), summing to 2.8 min.", "Our DFT code, r²SCAN single point, 6 runs: from 17 s to 53 s (both of those: 30 atoms, 64 k-points, spin-polarised, light settings) on 16 vCPUs, summing to 2.9 min.", "Our DFT code, r²SCAN relaxation (15 atoms, 5×5×5 k-mesh, 5 steps): 13 s on 16 vCPUs (Intel Xeon).", "Our DFT code, r²SCAN single point with band energies (15 atoms, 196 k-points, bands at 101 k-points): 20 s on 16 vCPUs (Intel Xeon).", "Our DFT code, r²SCAN single point with density of states (15 atoms, 4×4×4 k-mesh, 8×8×8 k-mesh for the density of states): 14 s on 16 vCPUs (Intel Xeon).", "Our DFT code, r²SCAN+SOC single point with density of states (15 atoms, 4×4×4 k-mesh, 8×8×8 k-mesh for the density of states): 35 s on 16 vCPUs (Intel Xeon).", "Together these used 80 vCPU-minutes."]}}